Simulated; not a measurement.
{"formula": "Y2CuZn", "space_group": "P4/mmm", "property": "electric field gradients and quadrupole couplings", "method": {"name": "r²SCAN", "program": "dft", "known_error": "In our tests on 74 crystals, 83 quadrupole couplings of various elements lay typically 10% from the measured ones, and within 25% four times in five, though small ones can be far off."}, "notes": ["The gradients are for atoms at rest. Vzz is the tensor's principal value of largest size. A coupling is the size of eQVzz/h, for the isotope's tabulated quadrupole moment Q (Stone, IAEA, INDC(NDS)-0833, 2021)."], "caution": "Some of these results are doubtful; see the notes after them.", "values": {"sites": {"Y": {"Vzz_1e21_V_per_m2": -0.26, "asymmetry": 0.16}, "Cu": {"Vzz_1e21_V_per_m2": 0.74, "asymmetry": 0.0, "Vzz_axis": "along c", "isotope": "63Cu", "quadrupole_coupling_size_MHz": 3.94, "highest_NQR_line_MHz": 1.97}, "Zn": {"Vzz_1e21_V_per_m2": -0.73, "asymmetry": 0.0, "isotope": "67Zn", "quadrupole_coupling_size_MHz": 2.15, "highest_NQR_line_MHz": 0.645}}}, "structure": {"cell": {"a": 4.964, "c": 3.524}, "sites": [["Y", "2e", 0, 0.5, 0.5], ["Cu", "1a", 0, 0, 0], ["Zn", "1c", 0.5, 0.5, 0]], "relaxed_in": "r²SCAN", "starting_structure": "a calculated one from the Alexandria database"}, "ground_state": {"method": "r²SCAN", "program": "dft", "energy_above_hull_meV_per_atom": 20, "magnetic_order": "none"}, "notes_on_the_results": {"notes": ["By Löwdin's projections, Cu's d orbitals hold 9.71 electrons, and dxy + dx²−y² − (dxz + dyz)/2 − dz² is 0.00, with z along the axis of Vzz. These counts move charge from anions to cations, so they compare only between sites with like neighbours, and to about 0.03 electron. A positive imbalance makes Vzz more positive, but uneven p orbitals, which aren't counted, often outweigh it.", "At Y and Zn, a coarser mesh of k-points may change the gradient by up to a quarter, or by 0.04 × 10²¹ V/m² where it is small.", "The remaining notes are on the crystal's structure and ground state.", "The crystal's relaxation began in space group Pm with 4 atoms in the primitive cell, and ended within 0.03 Å of the higher symmetry of space group P4/mmm.", "Another structure of this formula, one built by analogy with a form of Tb₂CuZn, in space group P4/mmm too but with its atoms arranged differently, lies 6 meV per atom below the crystal."]}, "run_times": {"this_property": ["r²SCAN single point with electric field gradients, 2 runs (4 atoms): 30 s (4,488 k-points) and 66 s (11,264 k-points) on 16 vCPUs (Intel Xeon).", "r²SCAN single point (4 atoms, 2,420 k-points): 69 s on 4 vCPUs (Intel Xeon).", "Together these used 30 vCPU-minutes."]}}